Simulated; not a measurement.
{"formula": "Ta2W2O11", "space_group": "R-3m", "property": "dielectric response", "method": {"name": "r²SCAN perturbation theory for the field, and r²SCAN+rVV10 finite displacements for the vibrations, at 0 K", "program": "dft", "known_error": "In our tests against measurements, in r²SCAN, electronic permittivities under 5, in transition metals' compounds, were typically 10% off (4 crystals)."}, "notes": ["The indices and the reflectance, at normal incidence, hold well below the gap and above the vibrations, and the polarisability is by Clausius and Mossotti's relation. A single permittivity is a mean over directions, and the single index and the reflectance follow from the mean electronic permittivity. The principal indices are listed lowest first, and the birefringence is their spread.", "Tensors have x along a and y in the plane of a and b, and a Born tensor is that of the atom at its site's listed position, with a row for each direction of the field. An element's sites are numbered in the structure's order.", "The listed frequencies are harmonic, at Γ and transverse, with each degenerate set given once, and a negative one is imaginary. Stability away from Γ wasn't calculated.", "The values leave out spin–orbit coupling.", "The remaining notes are on the crystal's structure and ground state.", "In a wide-gap oxide of Ti, V, Nb, Ta, Mo or W, the gap in r²SCAN+rVV10 is typically 0 to 15% below the measured edge of absorption, by our tests.", "With spin–orbit coupling a gap in r²SCAN+rVV10 is usually too narrow, so it needn't be nearer the real one than the gap without."], "caution": "Some of these results are doubtful; see the notes after them.", "structure": {"cell": {"a": 5.644, "c": 24.98}, "sites": [["Ta", "6c", 0, 0, 0.1271], ["W", "6c", 0, 0, 0.3843], ["O", "6c", 0, 0, 0.3153], ["O", "9d", 0.5, 0, 0.5], ["O", "18h", 0.1611, 0.8389, 0.0754]], "relaxed_in": "r²SCAN+rVV10", "starting_structure": "a calculated one from the Open Quantum Materials Database"}, "values": {"static_permittivity": null, "electronic_permittivity": 4.02, "ionic_permittivity": null, "refractive_index": 2.0, "principal_refractive_indices": [1.925, 2.044, 2.044], "birefringence": 0.118, "reflectance_below_the_gap": 0.112, "electronic_polarisability_Å3_per_formula_unit": 27.5, "static_permittivity_tensor": null, "electronic_permittivity_tensor": [[4.18, 0, 0], [0, 4.18, 0], [0, 0, 3.71]], "born_charges_e": [{"site": "Ta", "mean": 8.52, "tensor": [[9.2, 0, 0], [0, 9.2, 0], [0, 0, 7.16]]}, {"site": "W", "mean": 4.8, "tensor": [[5.0, 0, 0], [0, 5.0, 0], [0, 0, 4.4]]}, {"site": "O1", "mean": -1.36, "tensor": [[-0.7, 0, 0], [0, -0.7, 0], [0, 0, -2.66]]}, {"site": "O2", "mean": -3.14, "tensor": [[-1.31, 0, 0], [0, -5.78, 2.55], [0, 2.08, -2.32]]}, {"site": "O3", "mean": -2.42, "tensor": [[-3.63, 1.57, 1.83], [1.57, -1.82, -1.06], [1.49, -0.86, -1.8]]}], "infrared_active_frequencies_cm-1": [-23, 143, 165, 169, 272, 315, 319, 384, 386, 631, 787, 842, 1008, 1078], "permittivity_that_each_adds": null, "other_optical_frequencies_cm-1": [54, 71, 125, 136, 169, 180, 235, 242, 330, 349, 386, 791, 954, 1056], "highest_polar_longitudinal_frequency_cm-1": 1079}, "ground_state": {"method": "r²SCAN+rVV10", "program": "dft", "energy_above_hull_meV_per_atom": 58, "magnetic_order": "none"}, "notes_on_the_results": {"notes": ["The static permittivity is too unsure to count as a result. A polar vibration, at 23i cm⁻¹, is too near zero to tell whether the crystal would distort, since for such a vibration a real frequency under 29 cm⁻¹ can't be told from an imaginary one. From the electrons and the real vibrations alone, the static permittivity would be 27.3 in the plane of a and b and 8.12 along c, with a mean of 20.9.", "The lowest optical vibration's kinetic energy is 80% O and 12% W, and the highest one's 100% O.", "By site, the lowest vibration's kinetic energy is 40% O3, 32% O2 and 12% W.", "The structure's symmetry forbids piezoelectricity."]}, "run_times": {"this_property": ["r²SCAN+rVV10 finite-difference Γ-point phonons with their ground state (15 atoms, 49 k-points): 4.4 min on 16 vCPUs (AMD EPYC).", "r²SCAN DFPT permittivity and Born charges with their ground state (15 atoms, 49 k-points, 64-point k-mesh for the field's response in a reduced basis): 71 s on 16 vCPUs (AMD EPYC).", "Together these used 89 vCPU-minutes."]}}